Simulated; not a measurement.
{"formula": "MgTaTeO6", "space_group": "P-31c", "property": "band gap", "method": {"name": "HSE06, without phonons or spin–orbit coupling", "program": "dft", "known_error": "We have no test on such magnets, and in our tests on 44 magnetic insulators of 3d metals HSE06 missed the measured gap by 0.7 eV on average."}, "notes": ["The least direct gap is taken within one spin.", "HSE06's band edges were sought on its k-mesh, at points where the ground state's bands lie at or near their edges, and where its own levels pointed to a narrower gap. So a place that symmetry doesn't fix is usually taken from those bands, and is only rough.", "HSE06 with spin–orbit coupling isn't set up here for magnets.", "Spin–orbit coupling, which is left out, may change this gap.", "Coordinates of k are in the reciprocal axes of the conventional cell.", "The remaining notes are on the crystal's structure and ground state.", "Without a U, r²SCAN can turn an insulating oxide or halide with moments into a metal.", "r²SCAN can give a metal moments that are too large, or that the real one lacks, and can choose the wrong order."], "caution": "The crystal's structure or ground state is in some doubt; see the notes after the results.", "values": {"band_gap_eV": 0.65, "gap_type": "between opposite spins", "valence_top_at": "near k = (0.35, −0.17, 0.24)", "conduction_bottom_at": "Γ", "least_direct_gap_eV": 3.23, "least_direct_gap_at": "near k = (0.35, −0.16, 0.06)", "band_gap_with_spin_orbit_eV": null, "sizes_of_the_largest_moments_within_atomic_spheres_μB": {"Te": 0.14}}, "structure": {"cell": {"a": 5.275, "c": 8.984}, "sites": [["Mg", "2b", 0, 0, 0], ["Ta", "2c", "1/3", "2/3", 0.25], ["Te", "2d", "2/3", "1/3", 0.25], ["O", "12i", 0.0063, 0.3514, 0.1322]], "relaxed_in": "r²SCAN", "starting_structure": "a calculated one from the Alexandria database"}, "ground_state": {"method": "r²SCAN", "program": "dft", "energy_above_hull_meV_per_atom": 220, "band_gap_eV": 0.0, "band_gap_with_spin_orbit_eV": 0.0, "magnetic_order": "ferromagnetic", "kind_of_order_is_decided_in_this_method": false}, "notes_on_the_results": {"notes": ["The valence top is in the majority spin, and the conduction bottom in the other.", "The structure was relaxed as a metal's, since r²SCAN leaves it no gap.", "The remaining notes are on the crystal's structure and ground state.", "The magnetic order is undecided, since a rougher run with opposed spins, which are slight within the atomic spheres, ended near or below parallel spins and wasn't followed up.", "By the formula's charges, its Te has a partly filled s shell, so in the real crystal those ions may split into two valences, and have no moments. In our tests the lowest forms of BaBiO₃, SrBiO₃ and BiO₂ had two Bi sites and no moments."]}, "run_times": {"this_property": ["HSE06 single point with band energies (18 atoms, 75 k-points, bands at 8 k-points, spin-polarised): 73 s on 16 vCPUs (Intel Xeon).", "PBEsol+U single point (18 atoms, 18 k-points, spin-polarised): 4 s on 4 vCPUs (AMD EPYC).", "HSE06 single point (18 atoms, 75 k-points, spin-polarised): 42 s on 16 vCPUs (Intel Xeon).", "Together these used 31 vCPU-minutes."]}}